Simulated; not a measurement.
{"formula": "Cs3Tb2DyTe6", "space_group": "C2/m", "property": "relaxed structure and formation energy", "method": {"name": "r²SCAN+rVV10", "program": "our DFT code"}, "notes": ["A learned potential took the relaxation's first steps, and DFT finished it. No distortion of lower symmetry was looked for, except any that an order of spins or orbitals brings, so the crystal may be unstable against one.", "The values with spin–orbit coupling rest on a further run, with no atom moved. All the others leave it out. In our tests on six compounds, our DFT code and VASP differed by 0.01 eV per atom on average in the coupling's effect on the formation energy.", "The hull is built from a list of measured and predicted phases of these elements, in the same method. Most of those were relaxed by a learned potential and then loosely by DFT, which in a few left the potential's cell as it was.", "A label such as Cs1 counts that element's sites, in the structure's order.", "The formation energy is relative to bcc Cs, hcp Tb (taken without spin, though weak 5d moments would lower that metal by about 20 meV per atom in r²SCAN with 4f frozen), hcp Dy (taken without spin, though weak 5d moments would lower that metal by about 20 meV per atom in r²SCAN with 4f frozen) and trigonal Te.", "Our list of phases has no other structure of this formula, so none was compared.", "Tb and Dy are calculated as trivalent, with their 4f electrons held in the core, so those moments and levels are left out. Their PAW files are pslibrary's, regenerated with an added f projector that was set by agreement with VASP.", "Holding 4f in the core leaves false steps in formation energy from one lanthanide to the next. The energy above the hull mostly cancels these steps. A frozen 4f shell overstates the lanthanides' contraction. In our r²SCAN tests against measured cells, insulators' volumes were typically 2% too large with Pr or Nd and 1 to 2% too small with Dy to Tm, against 0.5% too large with Y, La or Lu.", "The gap in r²SCAN+rVV10 is typically 20 to 30% too narrow, by our tests.", "With spin–orbit coupling a gap in r²SCAN+rVV10 is usually too narrow, so it needn't be nearer the real one than the gap without.", "Its values with spin–orbit coupling are our DFT code's without it, plus the changes that VASP finds in r²SCAN, since our DFT code can't add it with our PAW files that hold 4f electrons in the core."], "values": {"formation_energy_eV_per_atom": -1.667, "energy_above_hull_meV_per_atom": 2, "band_gap_eV": 1.5, "gap_is_direct": false, "least_direct_gap_eV": 2.1, "density_g_per_cm3": 5.86, "volume_Å3_per_atom": 38.85, "magnetic_order_without_4f_moments": "none", "formation_energy_with_spin_orbit_eV_per_atom": -1.653, "band_gap_with_spin_orbit_eV": 1.2, "least_direct_gap_with_spin_orbit_eV": 1.96, "dimensions_of_bonding": 3, "is_polar": false, "nearest_neighbours_Å": {"Dy–Te": 3.1, "Tb–Te": 3.11, "Cs–Te": 3.77}, "neighbours": {"Cs1": "6 Te at 3.77 Å", "Cs2": "6 Te at 3.77 Å", "Tb": "6 Te at 3.11 Å [TbTe₆ octahedron, angles 87 to 93°]", "Dy": "6 Te at 3.10 Å [DyTe₆ octahedron]", "Te1": "1 Dy at 3.10 Å, 2 Tb at 3.11 Å and 3 Cs at 3.77 Å", "Te2": "1 Dy at 3.10 Å, 2 Tb at 3.11 Å and 3 Cs at 3.77 Å"}, "lowest_mixture_of_other_formulas": [{"formula": "CsTbTe2", "space_group": "P6_3/mmc", "share_of_atoms": 0.667, "formation_energy_eV_per_atom": -1.671, "structure_is_by_analogy": true}, {"formula": "CsDyTe2", "space_group": "P6_3/mmc", "share_of_atoms": 0.333, "formation_energy_eV_per_atom": -1.663, "structure_is_by_analogy": true}], "energy_above_that_mixture_meV_per_atom": 2}, "structure": {"cell": {"a": 7.796, "b": 13.503, "c": 9.231, "beta": 106.35}, "sites": [["Cs", "2a", 0, 0, 0], ["Cs", "4g", 0, 0.3329, 0], ["Tb", "4h", 0, 0.1666, 0.5], ["Dy", "2d", 0, 0.5, 0.5], ["Te", "4i", 0.2317, 0, 0.6919], ["Te", "8j", 0.23, 0.3339, 0.6917]], "relaxed_in": "r²SCAN+rVV10", "before_relaxation": {"source": "a calculated one from the Alexandria database", "space_group": "C2/m", "cell": {"a": 7.905, "b": 13.692, "c": 9.304, "beta": 106.46}, "sites": [["Cs", "2a", 0, 0, 0], ["Cs", "4g", 0, 0.3329, 0], ["Tb", "4h", 0, 0.1666, 0.5], ["Dy", "2d", 0, 0.5, 0.5], ["Te", "4i", 0.2311, 0, 0.6902], ["Te", "8j", 0.2295, 0.3338, 0.69]]}}, "notes_on_the_results": {"notes": ["Through its 6 Te, Tb shares edges with 3 Tb and 3 Dy. Through its 6 Te, Dy shares edges with 6 Tb. That count leaves out Cs.", "No moments survive from a start with parallel spins.", "The band gap is indirect, from Γ to the zone-boundary point k = (0.5, 0.5, −0.5). The least direct gap lies at a point near k = (0.52, 0.29, −0.46). Here k is in the reciprocal axes of the conventional cell.", "In VASP's r²SCAN, the gap with spin–orbit coupling is 1.25 eV, against 1.55 eV without it. Its band edges weren't searched for again with spin–orbit coupling, so its gap with that may be too wide."], "on_the_method": {"known_error": "On compounds with a large volume per atom in our tests, it missed measured formation enthalpies by 0.06 eV per atom and volumes by 1.7% on average. Its competing phases and elements may have used any of our builds. Put on one zero, their energies agreed within 0.13 meV per atom in nine of ten, but about one magnetic run in fifty ended in another state."}}, "run_times": {"relaxation_and_ground_state": ["The learned potential PET-OMat, first guess at the structure, which DFT may not use (12 atoms): 7 s on 4 vCPUs (AMD EPYC).", "Our DFT code, r²SCAN+rVV10 single point (12 atoms, 3×3×3 k-mesh, spin-polarised): 70 s on 4 vCPUs (Intel Xeon).", "Our DFT code, r²SCAN+rVV10 relaxation, 2 runs (12 atoms): 12 s (3×3×3 k-mesh, 6 steps) and 17 s (100 k-points, 2 steps) on 16 vCPUs (Intel Xeon).", "Our DFT code, r²SCAN+rVV10 single point with band energies, 3 runs (12 atoms, 3×3×3 k-mesh): from 8 s (bands at 52 k-points) to 22 s (bands at 65 k-points) on 16 vCPUs, summing to 48 s."]}}